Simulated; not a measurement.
{"formula": "La2Al7", "space_group": "P-3m1", "property": "plasma frequency and Fermi velocity", "method": {"name": "r²SCAN", "program": "The DFT code and BoltzTraP2 26.3.1", "known_error": "In our tests on 28 metals, its plasma frequencies missed the measured ones by 13% in the median and were mostly too high, most of all in the magnets Fe and FeSn, at 1.7 and 2.6 times the measured."}, "notes": ["BoltzTraP2 interpolated the bands from 2083 irreducible k-points. The sums over the Fermi surface are at 300 K, without spin–orbit coupling. The plasma frequency is Drude's, unscreened. All electrons are taken to have one mean free path λ, which isn't calculated. Correlations that make electrons heavier are left out."], "structure": {"cell": {"a": 6.05, "c": 6.017}, "sites": [["La", "2d", "1/3", "2/3", 0.1407], ["Al", "1a", 0, 0, 0], ["Al", "6i", 0.1769, 0.8231, 0.6628]], "relaxed_in": "r²SCAN", "starting_structure": "a calculated one from the Open Quantum Materials Database"}, "values": {"plasma_frequency_eV": 3.82, "rms_fermi_velocity_1e5_m_per_s": 5.59, "resistivity_times_mean_free_path_1e-16_ohm_m2": 21.2, "lowest_plasma_frequency_eV": 2.94, "highest_plasma_frequency_eV": 4.19, "resistivity_times_mean_free_path_along_best_axis_1e-16_ohm_m2": 17.6, "resistivity_times_mean_free_path_along_worst_axis_1e-16_ohm_m2": 35.9}, "ground_state": {"method": "r²SCAN", "program": "dft", "energy_above_hull_meV_per_atom": 33, "magnetic_order": "none"}, "notes_on_the_results": {"notes": ["The plasma frequency is 4.19 eV in the ab plane and 2.94 along c, with a root mean square of 3.82. On their own k-mesh, these sums have 0.38 states per eV and atom at the Fermi level.", "The resistivity times λ is 17.6 × 10⁻¹⁶ Ω m² in the ab plane and 35.9 along c, with a harmonic mean of 21.2."]}, "run_times": {"this_property": ["r²SCAN single point with band energies (9 atoms, 336 k-points, bands at 62 k-points): 18 s on 4 vCPUs (AMD EPYC).", "r²SCAN single point with band energies, 8 runs (9 atoms, 336 k-points): from 6 s (bands at 349 k-points) to 27 s (bands at 2,083 k-points) on 16 vCPUs (AMD EPYC), summing to 86 s.", "BoltzTraP2, band interpolation and Boltzmann transport, 5 runs (9 atoms, 4 bands): from 4 s (62 irreducible k-points) to 23 s (2,083 irreducible k-points) on 4 vCPUs (AMD EPYC), summing to 44 s.", "Together these used 27 vCPU-minutes."]}}